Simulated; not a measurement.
{"formula": "Ba3Au2Bi2", "space_group": "C2/m", "property": "optical response and colour of a metal", "method": {"name": "r²SCAN+rVV10", "program": "dft", "known_error": "In our tests on 21 metals, its reflectance near 633 nm missed the measured one by 4 percentage points in the median, but by 19 to 28 in copper, TiN and AuAl₂, and in an earlier test by 38 in VN."}, "notes": ["The spectrum is that of independent particles, without local fields or spin–orbit coupling. The free electrons' damping isn't calculated, but taken as 0.1 eV. The transitions between bands are smeared by 0.1 eV, and their lifetimes, which would smooth peaks and dips, are left out.", "A reflectance is a flat surface's at normal incidence, and the colour is that of its mirror reflection in daylight. They and ε are means over polarisations. The film is free-standing and has that mean ε, and the sunlight is AM1.5G. The sphere is far smaller than the wavelength, and a value for a range is a mean over photon energy. The dip is the lowest clear local minimum from 390 to 750 nm, and its place is only rough.", "r²SCAN+rVV10 puts the filled d bands of Au too high, so any transitions from them begin too low, in a true metal by some tenths of an eV.", "The lowest plasmon is taken as the first energy at which ε₁ rises through zero with an ε₂ under 2, or under 5 if that zero is sharp. The strongest peak of energy loss can lie far higher. Over 8 eV ε₁ often grazes zero, so the plasmon can be many eV wide, and another zero could have counted. Its energy hasn't been tested against measurement."], "structure": {"cell": {"a": 12.293, "b": 4.967, "c": 8.559, "beta": 109.5}, "sites": [["Ba", "2a", 0, 0, 0], ["Ba", "4i", 0.1714, 0, 0.6571], ["Au", "4i", 0.3032, 0, 0.0564], ["Bi", "4i", 0.4611, 0, 0.6657]], "relaxed_in": "r²SCAN+rVV10", "starting_structure": "a calculated one from the Alexandria database"}, "values": {"unscreened_plasma_energy_of_free_electrons_eV": 2.69, "least_unscreened_plasma_energy_over_polarisations_eV": 1.29, "polarisation_of_plasmon_and_onset": "in the direction in which the crystal conducts best", "lowest_plasmon_eV": 10.04, "interband_onset_eV": null, "reflectance_percent": {"450 nm": 43, "550 nm": 37, "633 nm": 33, "650 nm": 33}, "permittivity_at_633_nm": {"ε1": 7.6, "ε2": 9.0}, "dip_in_reflectance": {"wavelength_nm": 730, "reflectance_percent": 31}, "interband_ε2": {"0.5 eV": 13, "0.75 eV": 6.0, "1 eV": 10, "1.25 eV": 11, "1.5 eV": 9.4, "2 eV": 9.0, "3 eV": 9.8, "5 eV": 6.6}, "colour_CIELAB": {"L*": 67, "a*": -1, "b*": -7, "C*": 7}, "sunlight_absorbed_by_an_opaque_piece_percent": 60, "daylight_through_a_10_nm_film_percent": 38, "width_of_hyperbolic_range_eV": 0.41, "absorption_of_a_small_sphere_in_water_um2_per_um3": {"400 to 700 nm": 14, "700 to 1350 nm": 8.8}, "mean_interband_ε2_from_800_to_2500_nm": 9.7}, "ground_state": {"method": "r²SCAN+rVV10", "program": "dft", "energy_above_hull_meV_per_atom": 78, "magnetic_order": "none"}, "notes_on_the_results": {"notes": ["The free electrons' plasma energy is 2.69 eV (3.2 along b, 3.1 at 11° from c and 1.3 at 30° from a). The plasmon is given for light polarised in the direction in which the crystal conducts best. That polarisation's ε₁ first rises through zero at 0.93 eV, but with an ε₂ of 6.3 that is too damped to count as a plasmon. The lowest zero that is sharp, or has little loss, is the plasmon at 10.04 eV.", "Up to 8 eV, the mean ε₂ of the transitions between bands has local peaks of 11 at 1.2 eV and 13 at 2.7 eV. For light polarised in the direction in which the crystal conducts best, the ε₂ of the transitions between bands is already over 1 at 0.3 eV, the lowest energy that is looked at, so no onset is given. A clear window, in which it stays under 1 just above the plasmon, is looked for only where the plasmon lies under 5 eV.", "At 633 nm, by axis, ε is 4.6 + 7.1i along b, 6.9 + 5.2i at 25° from c and 11 + 15i at 45° from a. Depending on the polarisation, the reflectance runs from 27 to 44%, a contrast of 17 points.", "Between 0.5 and 5 eV, a small sphere of it in water absorbs with its most prominent peak at 1.52 eV, where its cross-section for each volume is 11 μm² per μm³ and ε is 0.31 + 6.7i for the polarisation that absorbs most. By 5 eV that cross-section has risen further, to 68. The sphere's plasmon needs ε₁ near −3.5 and a small ε₂.", "From 0.38 eV to 0.79 eV the crystal is hyperbolic: ε₁ is negative for one polarisation and positive for another, and in both larger in size than ε₂. The loss matters least at 0.64 eV, where ε is −18 + 9.4i along b and 15 + 6.0i nearly perpendicular to the bc plane. Its lower end is set by the positive ε₁, and just beyond it ε is 9.3 + 9.4i at 32° from a. Its upper end is set by the negative ε₁, and just beyond it ε is −5.6 + 5.7i along b."]}, "run_times": {"this_property": ["r²SCAN+rVV10 single point with independent-particle optics (7 atoms, 240 k-points, 120-point k-mesh for the optics, 131 bands, k·p interpolation between the k-points): 42 s on 16 vCPUs (AMD EPYC)."]}}